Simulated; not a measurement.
{"formula": "CaCuF4", "space_group": "Cmc2_1", "property": "a calculation that gave no result", "of": {"calculation": "magnetocrystalline anisotropy", "settings": {"functional": "r2SCAN", "self-consistent": false}}, "method": {"name": "magnetocrystalline anisotropy, for the crystal as relaxed in r²SCAN+U (U = 3 eV on Cu)", "program": "dft"}, "notes": ["The remaining notes are on the crystal's structure and ground state.", "In our tests on five chlorides and bromides, the gap in r²SCAN with a U was up to 1.5 eV too narrow. We have tested no fluoride, whose gap may be several eV too narrow.", "r²SCAN+U can choose the wrong magnetic order, or give one to a crystal that really has none."], "structure": {"cell": {"a": 3.797, "b": 15.123, "c": 5.372}, "sites": [["Ca", "4a", 0, 0.1702, 0], ["Cu", "4a", 0, 0.4147, 0.0553], ["F", "4a", 0, 0.102, 0.5885], ["F", "4a", 0, 0.2824, 0.285], ["F", "4a", 0, 0.3468, 0.7593], ["F", "4a", 0, 0.4574, 0.3871]], "relaxed_in": "r²SCAN+U (U = 3 eV on Cu)", "starting_structure": "a calculated one from the Open Quantum Materials Database"}, "ground_state": {"method": "r²SCAN+U", "program": "dft", "energy_above_hull_meV_per_atom": 90, "magnetic_order": "antiferromagnetic"}, "notes_on_the_results": {"notes": ["The anisotropy is not settled, since second variation couldn't be solved, and self-consistent runs alone aren't made for an order of so low a symmetry. The finest k-mesh has 45 points, with a smearing of 0.05 eV.", "The remaining notes are on the crystal's structure and ground state.", "The crystal lies 90 meV per atom above another structure of this formula, a measured one (COD 1534090) in space group I4/mcm."]}, "run_times": {"this_calculation": ["r²SCAN single point with force-theorem magnetic anisotropy, stopped by an error (24 atoms, 45 k-points, spin-polarised): 45 s on 16 vCPUs (Intel Xeon).", "r²SCAN single point (24 atoms, 45 k-points, spin-polarised): 11 s on 16 vCPUs (AMD EPYC).", "pymatgen, Ewald sums of magnetic dipoles: 1 s on 4 vCPUs (AMD EPYC).", "Together these used 15 vCPU-minutes."]}}